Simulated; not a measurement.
{"formula": "BaTiSi3O9", "space_group": "P-6c2", "property": "the elastic constants, and the bulk, shear and Young's moduli", "method": {"name": "small strains, starting from the crystal as relaxed in vdW-DF-cx", "program": "VASP 6.6.1", "run_in": "vdW-DF-cx", "as_run": ["VASP strained the relaxed crystal, in vdW-DF-cx."], "in_general": "The cell is strained slightly along each independent direction, its atoms are relaxed, and the elastic constants are read from the stresses, in the ground state's own method and magnetic order. The moduli are Hill's means for a dense polycrystal at 0 K. They say how a perfect crystal gives at first, and nothing of when it yields or breaks. Our DFT code, VASP or ABINIT gives the forces and stresses, and our own scripts fit the constants to them. Outside our DFT code they also relax the atoms, and they correct VASP's stress for its cutoff."}, "notes": ["VASP strained the relaxed crystal, in vdW-DF-cx."], "structure": {"cell": {"a": 6.647, "c": 9.828}, "sites": [["Ba", "2a", 0, 0, 0], ["Ti", "2c", "1/3", "2/3", 0], ["Si", "6k", 0.4462, 0.0433, 0.25], ["O", "6k", 0.4093, 0.2724, 0.25], ["O", "12l", 0.0979, 0.4187, 0.1123]], "relaxed_in": "vdW-DF-cx", "starting_structure": "a measured one from the Crystallography Open Database"}, "values": {"bulk_modulus_in_GPa": 115, "shear_modulus_in_GPa": 57, "Young's_modulus_in_GPa": 147}, "notes_on_the_results": {"notes": ["Elastic constants in GPa (atoms relaxed under strains of about 1%, x along a and y in the plane of a and b): C₁₁ = 185, C₁₂ = 66.0, C₁₃ = 81.5, C₃₃ = 212, C₄₄ = 54.5.", "A polycrystal, by Hill's mean: bulk modulus 115 GPa, shear modulus 57.0 GPa, Young's modulus 147 GPa, Poisson's ratio 0.29."]}, "run_times": {"this_calculation": ["The learned potential PET-OMat, finite-difference Hessian to precondition DFT's relaxation, 5 runs (28 atoms): 9 to 17 s each on 4 vCPUs (AMD EPYC), summing to 66 s.", "VASP, vdW-DF-cx relaxation in a fixed cell for the elastic constants, 5 runs (28 atoms, 75 k-points): from 5.0 min (2 steps) to 7.0 min (3 steps) on 32 vCPUs, summing to 30 min.", "Together these used 16 vCPU-hours."]}}